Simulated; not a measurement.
{"material": "Ca(111) on Ti-ended Ti₂AlC(0001) (211 MAX structure)", "family": "metal films on conducting carbides and nitrides", "design": {"metal": "Ca(111)", "substrate": "Ti2AlC(0001):Ti"}, "interface": "Ca(111) on Ti-ended Ti₂AlC(0001) (211 MAX structure)", "metal_structure": "fcc", "model": "A clean film on a clean face, at 0 K. It is strained to a common cell with at least six of its atoms to a layer, and never to a smaller one or a multiple of that, even where the two lattices match, so it usually meets the face at many different sites. The work of adhesion is the work to part them, or twice the metal's surface energy if that is less. The contact angle follows from it by the Young–Dupré equation.", "method": "r²SCAN+rVV10 with PAW at 450 eV, in the DFT code. The learned potential PET-MAD searched for the face's reconstruction and the film's placing, and DFT relaxed the lowest that it found, with the ceramic's lower half held and the film's outer layers rigid. There is no dipole correction. Each material's crystal and surface energy, and an insulator's band edges, were calculated once beforehand, and aren't among this design's timed runs.", "check_against_measurements": {"summary": "The work of adhesion was compared with published wetting, mostly read at second hand (Samsonov 1980, Xiao 1996, Nicholas 1998, Frage 2002, and others). Nearly all is of liquid drops, whose works were divided by 0.78, the median ratio of the liquids' measured tensions to the calculated surface energies. Only six pairs on these crystals were scored, too few for a verdict. Changes between Ag, Cu, Co and Ni on TiN were 0.89 J/m² off, against 1.68 for predicting none. The one change of substrate was 2.7 J/m² off, against a single doubtful angle for Co on ZrN, so the least change is supported only for a change of metal. On TiN and TiC, Ag, Cu, Co and Sn came out 0.5 to 1.2 J/m² too high. Pairs that reacted in the laboratory or were disputed were left out, though some are allowed here, such as Co on TiC. The angle was not scored, and the height is unchecked. Those six are all on the rock salt structure. Two that were found later, Cu on Mo₂C and Ag on Ti₂SnC, were missed by 0.1 and 0.2 J/m². The second was calculated to wet fully, so its value is just twice silver's surface energy. The other structures are unchecked, as are films of Sb, Bi and compounds.", "properties": {"work of adhesion": {"bar": "missed, with an error in a change of 1.30 J/m² where at most 0.45 was allowed, on 4 independent changes where 8 were needed", "least_change_taken_as_resolved": "1.5 J/m²"}}}, "warnings": ["This face's ending names its highest atoms, or an ionic crystal's highest cation, which needn't make up its whole outer plane."], "work_of_adhesion_J_per_m2": 1.12, "work_to_part_J_per_m2": 2.17, "work_to_part_before_sides_relax_J_per_m2": 2.2, "work_to_part_by_PET_MAD_J_per_m2": 1.94, "given_back_as_sides_relax_J_per_m2": {"film": 0.02, "ceramic": 0.01}, "contact_angle_degrees": 0, "metal_surface_energy_J_per_m2": 0.56, "ceramic_surface_energy_mean_of_both_faces_J_per_m2": 2.33, "first_layer_above_highest_ceramic_atom_angstrom": 2.9, "first_layer_to_nearest_ceramic_atom": {"Ca–Al": {"least_angstrom": 7.53, "mean_angstrom": 7.57, "film_atoms": 7, "film_atoms_near_the_least": 7, "near_means_within_angstrom": 0.35}, "Ca–Ti": {"least_angstrom": 3.03, "mean_angstrom": 3.16, "film_atoms": 7, "film_atoms_near_the_least": 7, "near_means_within_angstrom": 0.35}, "Ca–C": {"least_angstrom": 4.07, "mean_angstrom": 4.21, "film_atoms": 7, "film_atoms_near_the_least": 6, "near_means_within_angstrom": 0.35}}, "in_the_top_angstrom_of_a_cell_of_the_bare_face": "1 Ti", "area_angstrom2": 96.6, "film_principal_strains": [0.0177, 0.0177], "angle_as_laid_between_film_shortest_in_plane_bond_and_face_shortest_repeat_degrees": 10.9, "k_mesh": [3, 3, 1], "crystals": ["Ti₂AlC is indexed in P63/mmc, with a = 3.049 Å, c = 13.687 Å, as DFT relaxed it. It started from the Materials Project's entry mp-12990, which PET-MAD relaxed first."], "structure_relaxed_by_PET_MAD": {"cell_angstrom": [[0.0, -10.563, 0.0], [9.148, -5.282, 0.0], [0.0, 0.0, 35.044]], "elements": ["Al", "Al", "Al", "Al", "Al", "Al", "Al", "Al", "Al", "Al", "Al", "Al", "Ti", "Ti", "Ti", "Ti", "Ti", "Ti", "Ti", "Ti", "Ti", "Ti", "Ti", "Ti", "C", "C", "C", "C", "C", "C", "C", "C", "C", "C", "C", "C", "Ti", "Ti", "Ti", "Ti", "Ti", "Ti", "Ti", "Ti", "Ti", "Ti", "Ti", "Ti", "Al", "Al", "Al", "Al", "Al", "Al", "Al", "Al", "Al", "Al", "Al", "Al", "Ti", "Ti", "Ti", "Ti", "Ti", "Ti", "Ti", "Ti", "Ti", "Ti", "Ti", "Ti", "C", "C", "C", "C", "C", "C", "C", "C", "C", "C", "C", "C", "Ti", "Ti", "Ti", "Ti", "Ti", "Ti", "Ti", "Ti", "Ti", "Ti", "Ti", "Ti", "Ca", "Ca", "Ca", "Ca", "Ca", "Ca", "Ca", "Ca", "Ca", "Ca", "Ca", "Ca", "Ca", "Ca", "Ca", "Ca", "Ca", "Ca", "Ca", "Ca", "Ca", "Ca", "Ca", "Ca", "Ca", "Ca", "Ca", "Ca"], "positions_angstrom": [[4.574, -11.444, 5.5], [3.049, -8.803, 5.5], [9.148, -14.085, 5.5], [4.574, -6.162, 5.5], [1.524, -6.162, 5.5], [7.623, -11.444, 5.5], [3.049, -3.521, 5.5], [9.148, -8.803, 5.5], [6.098, -8.803, 5.5], [1.524, -0.88, 5.5], [7.623, -6.162, 5.5], [6.098, -3.521, 5.5], [6.098, -12.324, 7.73], [4.574, -9.683, 7.73], [1.524, -9.683, 7.73], [6.098, -7.042, 7.73], [3.049, -7.042, 7.73], [9.148, -12.324, 7.73], [4.574, -4.402, 7.73], [1.524, -4.402, 7.73], [7.623, -9.683, 7.73], [3.049, -1.761, 7.73], [9.148, -7.042, 7.73], [7.623, -4.402, 7.73], [7.623, -13.205, 8.892], [6.098, -10.564, 8.892], [3.049, -10.564, 8.892], [7.623, -7.923, 8.892], [4.574, -7.923, 8.892], [1.524, -7.923, 8.892], [6.098, -5.282, 8.892], [3.049, -5.282, 8.892], [9.148, -10.564, 8.892], [4.574, -2.641, 8.892], [1.524, -2.641, 8.892], [9.148, -5.282, 8.892], [4.574, -11.444, 10.03], [3.049, -8.803, 10.03], [0.0, -8.803, 10.03], [4.574, -6.162, 10.03], [1.525, -6.162, 10.03], [7.624, -11.444, 10.03], [3.049, -3.521, 10.03], [0.0, -3.521, 10.03], [6.099, -8.803, 10.03], [1.525, -0.88, 10.03], [7.624, -6.162, 10.03], [6.099, -3.521, 10.03], [6.086, -12.299, 12.305], [4.572, -9.68, 12.322], [1.547, -9.682, 12.304], [6.083, -7.06, 12.305], [3.04, -7.044, 12.314], [0.002, -7.012, 12.303], [4.547, -4.409, 12.303], [1.522, -4.398, 12.317], [7.621, -9.67, 12.315], [3.055, -1.762, 12.315], [0.018, -1.774, 12.303], [7.621, -4.399, 12.281], [4.568, -11.436, 14.612], [3.056, -8.802, 14.612], [9.16, -14.064, 14.526], [4.553, -6.188, 14.583], [1.519, -6.151, 14.606], [7.609, -11.414, 14.583], [3.042, -3.53, 14.606], [9.158, -8.804, 14.606], [6.093, -8.81, 14.613], [1.555, -11.448, 14.582], [7.63, -6.186, 14.527], [6.072, -14.083, 14.526], [7.607, -13.194, 15.647], [6.09, -10.568, 15.77], [3.048, -10.554, 15.768], [7.637, -7.925, 15.73], [4.581, -7.928, 15.77], [1.516, -7.909, 15.727], [6.095, -5.301, 15.65], [3.046, -5.288, 15.759], [9.144, -10.559, 15.758], [4.565, -2.653, 15.73], [1.531, -2.641, 15.758], [9.162, -5.275, 15.647], [6.092, -12.387, 16.877], [4.57, -9.68, 16.954], [1.466, -9.645, 16.875], [6.155, -7.013, 16.879], [3.04, -7.041, 16.926], [9.083, -12.348, 16.871], [4.621, -4.44, 16.873], [1.522, -4.4, 16.949], [7.625, -9.68, 16.926], [3.048, -1.76, 16.926], [9.156, -6.976, 16.871], [7.62, -4.402, 16.708], [4.931, -7.383, 19.822], [3.657, -3.572, 19.799], [2.412, -10.45, 19.825], [1.115, -6.623, 19.796], [8.886, -8.182, 19.805], [7.617, -14.948, 19.613], [6.32, -11.113, 19.812], [4.539, -9.601, 23.145], [3.227, -5.827, 23.138], [1.92, -2.061, 23.141], [0.612, -8.851, 23.099], [8.46, -10.357, 23.141], [7.152, -6.569, 23.101], [5.841, -13.369, 23.103], [4.089, -11.859, 26.34], [2.782, -8.086, 26.34], [1.475, -4.314, 26.34], [0.168, -0.541, 26.34], [8.01, -12.614, 26.34], [6.703, -8.841, 26.34], [5.396, -5.068, 26.34], [4.96, -7.332, 29.544], [3.654, -3.559, 29.544], [2.347, -10.35, 29.544], [1.04, -6.577, 29.544], [8.881, -8.086, 29.544], [7.574, -14.877, 29.544], [6.267, -11.104, 29.544]]}, "structure_relaxed_by_DFT": {"cell_angstrom": [[0.0, -10.563, 0.0], [9.148, -5.282, 0.0], [0.0, 0.0, 35.044]], "elements": ["Al", "Al", "Al", "Al", "Al", "Al", "Al", "Al", "Al", "Al", "Al", "Al", "Ti", "Ti", "Ti", "Ti", "Ti", "Ti", "Ti", "Ti", "Ti", "Ti", "Ti", "Ti", "C", "C", "C", "C", "C", "C", "C", "C", "C", "C", "C", "C", "Ti", "Ti", "Ti", "Ti", "Ti", "Ti", "Ti", "Ti", "Ti", "Ti", "Ti", "Ti", "Al", "Al", "Al", "Al", "Al", "Al", "Al", "Al", "Al", "Al", "Al", "Al", "Ti", "Ti", "Ti", "Ti", "Ti", "Ti", "Ti", "Ti", "Ti", "Ti", "Ti", "Ti", "C", "C", "C", "C", "C", "C", "C", "C", "C", "C", "C", "C", "Ti", "Ti", "Ti", "Ti", "Ti", "Ti", "Ti", "Ti", "Ti", "Ti", "Ti", "Ti", "Ca", "Ca", "Ca", "Ca", "Ca", "Ca", "Ca", "Ca", "Ca", "Ca", "Ca", "Ca", "Ca", "Ca", "Ca", "Ca", "Ca", "Ca", "Ca", "Ca", "Ca", "Ca", "Ca", "Ca", "Ca", "Ca", "Ca", "Ca"], "positions_angstrom": [[4.574, -11.444, 5.5], [3.049, -8.803, 5.5], [9.148, -14.085, 5.5], [4.574, -6.162, 5.5], [1.524, -6.162, 5.5], [7.623, -11.444, 5.5], [3.049, -3.521, 5.5], [9.148, -8.803, 5.5], [6.098, -8.803, 5.5], [1.524, -0.88, 5.5], [7.623, -6.162, 5.5], [6.098, -3.521, 5.5], [6.098, -12.324, 7.73], [4.574, -9.683, 7.73], [1.524, -9.683, 7.73], [6.098, -7.042, 7.73], [3.049, -7.042, 7.73], [9.148, -12.324, 7.73], [4.574, -4.402, 7.73], [1.524, -4.402, 7.73], [7.623, -9.683, 7.73], [3.049, -1.761, 7.73], [9.148, -7.042, 7.73], [7.623, -4.402, 7.73], [7.623, -13.205, 8.892], [6.098, -10.564, 8.892], [3.049, -10.564, 8.892], [7.623, -7.923, 8.892], [4.574, -7.923, 8.892], [1.524, -7.923, 8.892], [6.098, -5.282, 8.892], [3.049, -5.282, 8.892], [9.148, -10.564, 8.892], [4.574, -2.641, 8.892], [1.524, -2.641, 8.892], [9.148, -5.282, 8.892], [4.574, -11.444, 10.03], [3.049, -8.803, 10.03], [0.0, -8.803, 10.03], [4.574, -6.162, 10.03], [1.525, -6.162, 10.03], [7.624, -11.444, 10.03], [3.049, -3.521, 10.03], [0.0, -3.521, 10.03], [6.099, -8.803, 10.03], [1.525, -0.88, 10.03], [7.624, -6.162, 10.03], [6.099, -3.521, 10.03], [6.094, -12.314, 12.308], [4.574, -9.684, 12.315], [1.536, -9.684, 12.306], [6.091, -7.052, 12.307], [3.042, -7.047, 12.31], [-0.002, -7.029, 12.305], [4.565, -4.409, 12.305], [1.525, -4.401, 12.309], [7.622, -9.675, 12.311], [3.059, -1.764, 12.31], [0.01, -1.766, 12.304], [7.622, -4.401, 12.298], [4.572, -11.438, 14.595], [3.056, -8.802, 14.592], [9.152, -14.075, 14.55], [4.567, -6.175, 14.577], [1.522, -6.156, 14.584], [7.614, -11.432, 14.578], [3.047, -3.525, 14.586], [9.154, -8.805, 14.584], [6.095, -8.81, 14.594], [1.54, -11.442, 14.573], [7.627, -6.172, 14.55], [6.087, -14.084, 14.554], [7.616, -13.202, 15.708], [6.096, -10.566, 15.768], [3.049, -10.56, 15.763], [7.635, -7.924, 15.737], [4.576, -7.923, 15.764], [1.519, -7.912, 15.735], [6.098, -5.29, 15.708], [3.045, -5.284, 15.748], [9.148, -10.558, 15.748], [4.568, -2.65, 15.742], [1.53, -2.642, 15.746], [9.154, -5.278, 15.703], [6.089, -12.36, 16.858], [4.572, -9.681, 16.904], [1.497, -9.656, 16.847], [6.134, -7.036, 16.852], [3.04, -7.038, 16.883], [9.114, -12.328, 16.851], [4.592, -4.431, 16.856], [1.525, -4.399, 16.903], [7.632, -9.679, 16.884], [3.048, -1.763, 16.883], [9.165, -7.011, 16.846], [7.624, -4.405, 16.795], [4.945, -7.336, 19.795], [3.678, -3.538, 19.795], [2.38, -10.409, 19.796], [1.095, -6.611, 19.796], [8.859, -8.12, 19.797], [7.601, -14.88, 19.823], [6.309, -11.091, 19.795], [4.539, -9.606, 23.09], [3.234, -5.825, 23.093], [1.915, -2.064, 23.092], [0.62, -8.854, 23.093], [8.464, -10.368, 23.092], [7.148, -6.588, 23.093], [5.843, -13.374, 23.095], [4.1, -11.869, 26.282], [2.793, -8.096, 26.282], [1.486, -4.323, 26.282], [0.179, -0.551, 26.282], [8.02, -12.623, 26.282], [6.713, -8.851, 26.282], [5.406, -5.078, 26.282], [4.971, -7.341, 29.486], [3.664, -3.569, 29.486], [2.357, -10.36, 29.486], [1.05, -6.587, 29.486], [8.891, -8.096, 29.486], [7.584, -14.887, 29.486], [6.278, -11.114, 29.486]]}, "work_of_adhesion_is_capped": "The calculated work to part is larger than the metal's own work of cohesion, so the work of adhesion is the latter. The work to part is the interface's, and a margin of under about 0.1 J/m² doesn't settle which would break first.", "run_times": ["search of a film's placings with PET-MAD (124 atoms): 56 s on 16 vCPUs (AMD EPYC).", "r²SCAN+rVV10 relaxation of a slab, 5 runs (28 to 124 atoms): 24 to 540 s each on 16 vCPUs (AMD EPYC)."]}